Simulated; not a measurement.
{"formula": "CaZnIn4", "space_group": "Cmcm", "property": "electric field gradients and quadrupole couplings", "method": {"name": "r²SCAN", "program": "dft", "known_error": "In our tests on 74 crystals, 83 quadrupole couplings of various elements lay typically 10% from the measured ones, and within 25% four times in five, though small ones can be far off."}, "notes": ["The gradients are for atoms at rest. Vzz is the tensor's principal value of largest size. A coupling is the size of eQVzz/h, for the isotope's tabulated quadrupole moment Q (Stone, IAEA, INDC(NDS)-0833, 2021). A site's number counts its element's sites in the structure's order.", "Spin–orbit coupling is left out, which can move the gradients at and beside In. In our tests it moved some heavy elements' by next to nothing, and Bi's in Bi₂Se₃ by over half."], "caution": "Some of these results are doubtful; see the notes after them.", "structure": {"cell": {"a": 4.504, "b": 17.518, "c": 7.465}, "sites": [["Ca", "4c", 0, 0.3802, 0.25], ["Zn", "4c", 0, 0.7295, 0.25], ["In", "4a", 0, 0, 0], ["In", "4c", 0, 0.5675, 0.25], ["In", "8f", 0, 0.1787, 0.0476]], "relaxed_in": "r²SCAN", "starting_structure": "a calculated one from the Alexandria database"}, "values": {"sites": {"Ca": {"Vzz_1e21_V_per_m2": 0.42, "asymmetry": 0.87, "isotope": "43Ca", "quadrupole_coupling_size_MHz": 0.414, "highest_NQR_line_MHz": 0.081}, "Zn": {"Vzz_1e21_V_per_m2": null}, "In1": {"Vzz_1e21_V_per_m2": 4.61, "asymmetry": 0.4, "Vzz_axis": "at 48° to its shortest bond (to In)", "isotope": "115In", "quadrupole_coupling_size_MHz": 86.0, "highest_NQR_line_MHz": 14.1}, "In2": {"Vzz_1e21_V_per_m2": -4.2, "asymmetry": 0.61, "Vzz_axis": "along b (towards a neighbouring Zn)", "isotope": "115In", "quadrupole_coupling_size_MHz": 78.4, "highest_NQR_line_MHz": 12.7}, "In3": {"Vzz_1e21_V_per_m2": -5.12, "asymmetry": 0.59, "Vzz_axis": "towards a neighbouring In", "isotope": "115In", "quadrupole_coupling_size_MHz": 95.6, "highest_NQR_line_MHz": 15.5}}}, "ground_state": {"method": "r²SCAN", "program": "dft", "energy_above_hull_meV_per_atom": 43, "magnetic_order": "none"}, "notes_on_the_results": {"notes": ["In 10²¹ V/m², Vzz comes out as +0.24 (asymmetry 0.12) at Zn. That isn't given as a value, since it changes much with the k-points.", "At In2, a coarser mesh of k-points changes the gradient by 9%.", "By Löwdin's projections, In1's p orbital along the axis of Vzz holds 0.60 electrons, and the two across it 0.69 each on average; In2's p orbital along the axis of Vzz holds 0.76 electrons, and the two across it 0.63 each on average; In3's p orbital along the axis of Vzz holds 0.85 electrons, and the two across it 0.76 each on average. These counts move charge from anions to cations, so they compare only between sites with like neighbours, and to about 0.03 electron. In our tests an imbalance of under 0.2 electron followed the gradient poorly.", "At Ca, a coarser mesh of k-points may change the gradient by up to a quarter, or by 0.04 × 10²¹ V/m² where it is small.", "Where the asymmetry is near 1, Vzz's sign and axis say little.", "The remaining notes are on the crystal's structure and ground state.", "The crystal's relaxation began in space group C2/m with 12 atoms in the primitive cell, and ended within 0.03 Å of the higher symmetry of space group Cmcm."]}, "run_times": {"this_property": ["r²SCAN single point with electric field gradients, 2 runs (12 atoms): 17 s (360 k-points) and 26 s (756 k-points) on 16 vCPUs (AMD EPYC).", "r²SCAN single point (12 atoms, 360 k-points): 21 s on 16 vCPUs (AMD EPYC).", "Together these used 17 vCPU-minutes."]}}